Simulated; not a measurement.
{"series": "Core levels of the products of the adsorption of Cl2 on metals with adsorbed O", "what_changes": "the metal, with its usual cover of O", "about": "These values are gathered from the members' own records, and the series may have further members that aren't given here. A pair of members is compared in the methods that have both. The methods disagree on it if two put it in opposite orders, each by more than any stated margin, and it's otherwise too close to tell if one is within that margin. Signs are counted likewise. A percentage is null where the mean size is within the margin. Agreement between methods doesn't show that they're right.", "quantities": [{"quantity": "Cl 2p3/2 binding energy from the Fermi level, in eV", "methods_and_checks": ["Plane-wave PAW DFT in VASP 6.6.1, as the difference of total energies with and without a core hole, corrected on a surface for the hole's periodic images. Each functional takes the same structure, which r²SCAN+rVV10 in our DFT code relaxed, mostly from a learned potential's proposal. Each element's binding energies are tied to one measured line, so the functionals' agreement on their size shows little, and it's their changes between members that test them. The runs have a frozen core, and on our test molecules r²SCAN's 2p shifts of Al, Si, P and S were on average 6 to 7% larger than all-electron PySCF's, by up to 0.6 eV, and some metals' were off by as large a share or more. A small shift whose initial- and final-state parts nearly cancel can be off by a larger one. A member with unlike atoms of an element gives the sort that its note names. Unless the quantity names an element, that atom can be of another element from one member to the next, as the one that binds comes first. Outside metals each face has its own zero, its vacuum level, so a change of binding energy between faces includes that of their potentials, and spectra wouldn't show it as it stands. Members can differ in their site and coverage, and their own records have the known errors."], "members": [{"member": "Mo(110), with half a layer of O in threefold hollows (2×1)", "note": "2p3/2 of Cl, bonded to 3 Mo of the surface", "r²SCAN": 198.92, "RPBE": 198.99, "PBEsol": 199.04}, {"member": "Ru(0001), with a quarter layer of O in hcp hollows (2×2)", "note": "2p3/2 of Cl, bonded to 3 Ru of the surface", "r²SCAN": 198.5, "RPBE": 198.59, "PBEsol": 198.66}, {"member": "Ir(111), with a quarter layer of O in fcc hollows (2×2)", "note": "2p3/2 of Cl, bonded to 2 Ir of the surface", "r²SCAN": 197.95, "RPBE": 198.07, "PBEsol": 198.12}], "agreement": {"margin": 0.1, "all methods": {"on_each_member's_sign": {"agree": 3, "disagree": 0}, "on_each_pair's_order": {"agree": 3, "disagree": 0}}, "RPBE against r²SCAN": {"on_each_member's_sign": {"agree": 3, "disagree": 0}, "on_each_pair's_order": {"agree": 3, "disagree": 0}, "mean_difference": 0.0933, "mean_absolute_difference_as_percent_of_the_mean_size": 0.0, "mean_absolute_difference_in_changes_between_members_as_percent_of_their_mean_size": 5.2}, "PBEsol against r²SCAN": {"on_each_member's_sign": {"agree": 3, "disagree": 0}, "on_each_pair's_order": {"agree": 3, "disagree": 0}, "mean_difference": 0.15, "mean_absolute_difference_as_percent_of_the_mean_size": 0.1, "mean_absolute_difference_in_changes_between_members_as_percent_of_their_mean_size": 5.2}}}, {"quantity": "shift from free Cl2's Cl bonded to Cl, in eV", "methods_and_checks": ["Plane-wave PAW DFT in VASP 6.6.1, as the difference of total energies with and without a core hole, corrected on a surface for the hole's periodic images. Each functional takes the same structure, which r²SCAN+rVV10 in our DFT code relaxed, mostly from a learned potential's proposal. Each element's binding energies are tied to one measured line, so the functionals' agreement on their size shows little, and it's their changes between members that test them. The runs have a frozen core, and on our test molecules r²SCAN's 2p shifts of Al, Si, P and S were on average 6 to 7% larger than all-electron PySCF's, by up to 0.6 eV, and some metals' were off by as large a share or more. A small shift whose initial- and final-state parts nearly cancel can be off by a larger one. A member with unlike atoms of an element gives the sort that its note names. Unless the quantity names an element, that atom can be of another element from one member to the next, as the one that binds comes first. Outside metals each face has its own zero, its vacuum level, so a change of binding energy between faces includes that of their potentials, and spectra wouldn't show it as it stands. Members can differ in their site and coverage, and their own records have the known errors."], "members": [{"member": "Mo(110), with half a layer of O in threefold hollows (2×1)", "note": "2p3/2 of Cl, bonded to 3 Mo of the surface; counted from free Cl2's Cl bonded to Cl", "r²SCAN": -3.91, "RPBE": -3.95, "PBEsol": -3.71}, {"member": "Ru(0001), with a quarter layer of O in hcp hollows (2×2)", "note": "2p3/2 of Cl, bonded to 3 Ru of the surface; counted from free Cl2's Cl bonded to Cl", "r²SCAN": -4.21, "RPBE": -4.22, "PBEsol": -3.95}, {"member": "Ir(111), with a quarter layer of O in fcc hollows (2×2)", "note": "2p3/2 of Cl, bonded to 2 Ir of the surface; counted from free Cl2's Cl bonded to Cl", "r²SCAN": -4.26, "RPBE": -4.3, "PBEsol": -4.05}], "agreement": {"margin": 0.1, "all methods": {"on_each_member's_sign": {"agree": 3, "disagree": 0}, "on_each_pair's_order": {"agree": 2, "disagree": 0, "too_close_to_tell": 1}}, "RPBE against r²SCAN": {"on_each_member's_sign": {"agree": 3, "disagree": 0}, "on_each_pair's_order": {"agree": 2, "disagree": 0, "too_close_to_tell": 1}, "mean_difference": -0.03, "mean_absolute_difference_as_percent_of_the_mean_size": 0.7, "mean_absolute_difference_in_changes_between_members_as_percent_of_their_mean_size": 8.6}, "PBEsol against r²SCAN": {"on_each_member's_sign": {"agree": 3, "disagree": 0}, "on_each_pair's_order": {"agree": 2, "disagree": 0, "too_close_to_tell": 1}, "mean_difference": 0.223, "mean_absolute_difference_as_percent_of_the_mean_size": 5.4, "mean_absolute_difference_in_changes_between_members_as_percent_of_their_mean_size": 17.1}}}, {"quantity": "shift from the substrate's own line, of a surface atom that the species has changed, in eV", "methods_and_checks": ["Plane-wave PAW DFT in VASP 6.6.1, as the difference of total energies with and without a core hole, corrected on a surface for the hole's periodic images. Each functional takes the same structure, which r²SCAN+rVV10 in our DFT code relaxed, mostly from a learned potential's proposal. Each element's binding energies are tied to one measured line, so the functionals' agreement on their size shows little, and it's their changes between members that test them. The runs have a frozen core, and on our test molecules r²SCAN's 2p shifts of Al, Si, P and S were on average 6 to 7% larger than all-electron PySCF's, by up to 0.6 eV, and some metals' were off by as large a share or more. A small shift whose initial- and final-state parts nearly cancel can be off by a larger one. A member with unlike atoms of an element gives the sort that its note names. Unless the quantity names an element, that atom can be of another element from one member to the next, as the one that binds comes first. Outside metals each face has its own zero, its vacuum level, so a change of binding energy between faces includes that of their potentials, and spectra wouldn't show it as it stands. Members can differ in their site and coverage, and their own records have the known errors."], "members": [{"member": "Mo(110), with half a layer of O in threefold hollows (2×1)", "note": "3d5/2 of surface Mo bonded to O and 10 Mo, and to Cl of the species", "r²SCAN": 0.18, "RPBE": 0.14, "PBEsol": 0.14}, {"member": "Ru(0001), with a quarter layer of O in hcp hollows (2×2)", "note": "3d5/2 of surface Ru bonded to 9 Ru, and to Cl of the species", "r²SCAN": -0.45, "RPBE": -0.41, "PBEsol": -0.39}, {"member": "Ir(111), with a quarter layer of O in fcc hollows (2×2)", "note": "4f7/2 of surface Ir bonded to 9 Ir, and to Cl of the species", "r²SCAN": -0.18, "RPBE": -0.17, "PBEsol": -0.16}], "agreement": {"margin": 0.1, "all methods": {"on_each_member's_sign": {"agree": 3, "disagree": 0}, "on_each_pair's_order": {"agree": 3, "disagree": 0}}, "RPBE against r²SCAN": {"on_each_member's_sign": {"agree": 3, "disagree": 0}, "on_each_pair's_order": {"agree": 3, "disagree": 0}, "mean_difference": 0.00333, "mean_absolute_difference_as_percent_of_the_mean_size": 11.1, "mean_absolute_difference_in_changes_between_members_as_percent_of_their_mean_size": 12.7}, "PBEsol against r²SCAN": {"on_each_member's_sign": {"agree": 3, "disagree": 0}, "on_each_pair's_order": {"agree": 3, "disagree": 0}, "mean_difference": 0.0133, "mean_absolute_difference_as_percent_of_the_mean_size": 14.8, "mean_absolute_difference_in_changes_between_members_as_percent_of_their_mean_size": 15.9}}}]}